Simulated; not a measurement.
{"formula": "CsScNpSe5", "space_group": "Cmcm", "property": "refractive index and optical absorption", "method": {"name": "r²SCAN+rVV10 by independent particles, moved to HSE06's gap, without excitons, local fields, phonons or spin–orbit coupling", "program": "dft", "known_error": "We have no test on magnets, and in our tests on 54 other crystals with direct gaps over 1.2 eV, it missed the refractive index measured below the gap by 3% on average."}, "notes": ["Spin–orbit coupling, which is left out, splits a partly filled f shell, and may change the gap and this spectrum markedly.", "The onsets share the error of HSE06's gap. We have no test on such magnets, and in our tests on four magnetic dioxides of actinides HSE06 missed the measured gap by 0.3 eV on average.", "The remaining notes are on the crystal's structure and ground state.", "A partly filled 5f shell has several states in r²SCAN, and a calculation can end in one that is up to 0.1 eV per atom above the lowest, with another gap and another ranking of the magnetic orders.", "The ground state's moments on neptunium are the spins alone, without the orbital moments that spin–orbit coupling brings. The real moments on neptunium, and their order, may be quite different, or they may vanish.", "r²SCAN puts the filled 5f levels of neptunium too high and the empty ones too low, so the real gap may be much wider than r²SCAN's.", "r²SCAN+rVV10 can choose the wrong magnetic order, or give one to a crystal that really has none."], "caution": "The crystal's structure or ground state is in some doubt; see the notes after the results.", "structure": {"cell": {"a": 4.038, "b": 21.338, "c": 10.614}, "sites": [["Cs", "4c", 0, 0.1605, 0.25], ["Sc", "4a", 0, 0, 0], ["Np", "4c", 0, 0.382, 0.25], ["Se", "4c", 0, 0.9791, 0.25], ["Se", "8f", 0, 0.2013, 0.6389], ["Se", "8f", 0, 0.4152, 0.5153]], "relaxed_in": "r²SCAN+rVV10", "starting_structure": "a guess, made by putting other elements into another crystal's structure, and relaxing or resizing it with learned potentials"}, "values": {"refractive_index_at_long_wavelengths": 2.61, "electronic_permittivity": 6.8, "refractive_index_at_589_nm": 2.96, "refractive_index_at_589_nm_by_polarisation": {"along a": 2.87, "along b": 2.94, "along c": 3.23}, "birefringence_at_long_wavelengths": 0.225, "birefringence_at_589_nm": 0.357, "abbe_number": null, "onset_of_direct_absorption_at_1_per_μm_eV": 1.54, "onset_above_band_gap_eV": 0.4, "onset_of_direct_absorption_at_10_per_μm_eV": 2.06, "direct_absorption_at_589_nm_per_μm": 18, "efficiency_of_an_ideal_solar_cell_0.5_μm_thick_by_direct_absorption_percent": 21.2}, "ground_state": {"method": "r²SCAN+rVV10", "program": "dft", "energy_above_hull_meV_per_atom": 0, "magnetic_order": "ferromagnetic", "kind_of_order_is_decided_in_this_method": false}, "notes_on_the_results": {"notes": ["Every transition is moved up by 1.01 eV, which makes the least direct gap 1.38 eV, as in HSE06. The band gap in HSE06 is 1.14 eV, and without phonons nothing is absorbed between the two.", "The transition across r²SCAN+rVV10's least direct gap, at Γ, is weak: its Kane energy 2|p|²/m is 0.06 eV, as a mean over polarisations (0.19 along a, 0.00 along b and 0.00 along c). The first transition at that point whose mean Kane energy is 1 eV or more lies 1.59 eV higher.", "Some polarisation reaches 1 per μm at 1.40 eV, and at 2.02 eV all of them do, a spread of 0.62 eV. By axis, it is first reached at 1.40 eV along a, 2.02 eV along b and 1.63 eV along c.", "Up to 8 eV, the mean ε₂, smoothed by 0.1 eV, has peaks of 2.7 at 2.1 eV, 5.6 at 3.9 eV, 5.8 at 5.8 eV and 8.6 at 7.3 eV.", "Light of 589 nm lies above the direct gap, so the index there is the real part of a complex one, which we haven't tested and which can change fast with the wavelength. The mean index doesn't rise from 656 nm to 486, where it is 2.97 and 2.90, so it has no Abbe number.", "Sunlight (AM1.5G) offers 42.9 mA/cm² above the band gap of 1.14 eV, of which a film 500 nm thick on a mirror, with no reflection at its front, absorbs 27.5 by direct transitions. With only the radiative loss of a perfect absorber with that gap, a film's efficiency would be 21.2%. That is as uncertain as the absorption near the edge.", "The shift exceeds the gap that it corrects, so the strength of the absorption near the edge is uncertain. Where that absorption is strong, the index is uncertain too, even at long wavelengths. In a magnet one shift for all transitions is crude, and those within an ion's own shell, which colour many such crystals, are missing. Local fields, which are strong in a molecule or a molecular ion, would lower the index most along its bonds, and can halve the birefringence. With Np, spin–orbit coupling could lower the edge by anything from almost nothing to about 1.2 eV, and no value from this spectrum is corrected for that. If p, d or f levels of Np form a band edge, spin–orbit coupling mixes them, which can brighten a weak or forbidden transition, though not one that parity forbids, and can shrink the spread between polarisations. r²SCAN+rVV10 misplaces the f levels of Np, so the transitions from or to them are unreliable.", "The remaining notes are on the crystal's structure and ground state.", "The magnetic order is undecided, since the lowest states are too close to rank with confidence.", "The gap depends on the order: in r²SCAN+rVV10 and on the same k-points, another state, with opposed spins and no net moment, has a gap that is 0.23 eV wider."]}, "run_times": {"this_property": ["HSE06 single point with band energies, 2 runs (16 atoms, 20 k-points, bands at 4 k-points, spin-polarised): 9.7 to 18 min each on 16 vCPUs (Intel Xeon).", "PBEsol+U single point, 2 runs (16 atoms, 10 k-points, spin-polarised): 33 to 85 s each on 4 vCPUs (Intel Xeon).", "PBEsol+U search for the lowest filling of the orbitals (16 atoms, 10 k-points, spin-polarised, light settings): 80 s on 4 vCPUs (Intel Xeon).", "r²SCAN+rVV10 single point with independent-particle optics, 2 runs (16 atoms, 160 k-points, spin-polarised): 2.3 min (1 k-point for the optics, 55 empty bands) and 77 min (115 empty bands, k·p interpolation between the k-points) on 16 vCPUs (Intel Xeon).", "Together these used 29 vCPU-hours."]}}